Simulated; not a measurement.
{"formula": "Sr3Ag7Zn2", "space_group": "R-3m", "property": "optical response and colour of a metal", "method": {"name": "r²SCAN", "program": "dft", "known_error": "In our tests on 21 metals, its reflectance near 633 nm missed the measured one by 4 percentage points in the median, but by 19 to 28 in copper, TiN and AuAl₂, and in an earlier test by 38 in VN."}, "notes": ["The spectrum is that of independent particles, without local fields or spin–orbit coupling. The free electrons' damping isn't calculated, but taken as 0.1 eV. The transitions between bands are smeared by 0.1 eV, and their lifetimes, which would smooth peaks and dips, are left out.", "A reflectance is a flat surface's at normal incidence, and the colour is that of its mirror reflection in daylight. They and ε are means over polarisations. The film is free-standing and has that mean ε, and the sunlight is AM1.5G. The sphere is far smaller than the wavelength, and a value for a range is a mean over photon energy.", "r²SCAN puts the filled d bands of Ag too high, so any transitions from them begin too low, in a true metal by some tenths of an eV.", "The lowest plasmon is taken as the first energy at which ε₁ rises through zero with an ε₂ under 2, or under 5 if that zero is sharp. The strongest peak of energy loss can lie far higher. Over 8 eV ε₁ often grazes zero, so the plasmon can be many eV wide, and another zero could have counted. Its energy hasn't been tested against measurement."], "values": {"unscreened_plasma_energy_of_free_electrons_eV": 4.13, "least_unscreened_plasma_energy_over_polarisations_eV": 3.8, "polarisation_of_plasmon_and_onset": "along c", "lowest_plasmon_eV": 8.43, "interband_onset_eV": null, "reflectance_percent": {"450 nm": 73, "550 nm": 77, "633 nm": 77, "650 nm": 78}, "permittivity_at_633_nm": {"ε1": -14, "ε2": 8.9}, "interband_ε2": {"0.5 eV": 138, "0.75 eV": 74, "1 eV": 41, "1.25 eV": 24, "1.5 eV": 15, "2 eV": 8.4, "3 eV": 2.6, "5 eV": 4.2}, "plasmonic_quality_−ε1/ε2_at_633_nm": 1.6, "colour_CIELAB": {"L*": 90, "a*": -1, "b*": 3, "C*": 3}, "sunlight_absorbed_by_an_opaque_piece_percent": 21, "daylight_through_a_10_nm_film_percent": 42, "width_of_hyperbolic_range_eV": 0.0, "absorption_of_a_small_sphere_in_water_um2_per_um3": {"400 to 700 nm": 37, "700 to 1350 nm": 2.9}, "mean_interband_ε2_from_800_to_2500_nm": 51}, "structure": {"cell": {"a": 5.824, "c": 27.106}, "sites": [["Sr", "3a", 0, 0, 0], ["Sr", "6c", 0, 0, 0.1423], ["Ag", "3b", 0, 0, 0.5], ["Ag", "18h", 0.166, 0.834, 0.4116], ["Zn", "6c", 0, 0, 0.3318]], "relaxed_in": "r²SCAN", "starting_structure": "a calculated one from the Alexandria database"}, "ground_state": {"method": "r²SCAN", "program": "dft", "energy_above_hull_meV_per_atom": 44, "magnetic_order": "none"}, "notes_on_the_results": {"notes": ["The free electrons' plasma energy is 4.13 eV (3.8 across c and 4.7 along c). The plasmon is given for light polarised along c, where the crystal conducts best. That polarisation's ε₁ first rises through zero at 4.23 eV, but with an ε₂ of 3.2 that is too damped to count as a plasmon. With such a loss a zero counts only if its width is under a fifth of its energy, and this one's width is 2.68 eV. The lowest zero that is sharp, or has little loss, is the plasmon at 8.43 eV.", "Up to 8 eV, the mean ε₂ of the transitions between bands has a local peak of 4.2 at 5.0 eV. For light polarised along c, the ε₂ of the transitions between bands is already over 1 at 0.3 eV, the lowest energy that is looked at, so no onset is given. A clear window, in which it stays under 1 just above the plasmon, is looked for only where the plasmon lies under 5 eV.", "At 633 nm, depending on the polarisation, it reflects 76% across c and 80% along c, a contrast of 4 points.", "Between 0.5 and 5 eV, a small sphere of it in water absorbs with its most prominent peak at 3.24 eV, where its cross-section for each volume is 145 μm² per μm³ and ε is −3.5 + 2.4i for the polarisation that absorbs most. The sphere's plasmon needs ε₁ near −3.5 and a small ε₂.", "From 3.93 eV to 4.23 eV, ε₁ is negative for one polarisation and positive for another, and that is the widest of several such stretches. But to count as hyperbolic it has to be larger in size than ε₂ in both, and no such range is 0.05 eV wide. Within that stretch it comes nearest at 4.12 eV, where ε is 0.41 + 3.2i across c and −0.37 + 3.0i along c."]}, "run_times": {"this_property": ["r²SCAN single point with independent-particle optics (12 atoms, 256 k-points, 185 bands, k·p interpolation between the k-points): 3.1 min on 4 vCPUs (Intel Xeon)."]}}